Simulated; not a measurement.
{"formula": "LaPd2O4", "space_group": "I4_1/a", "property": "magnetic moments under pressure", "method": {"name": "r²SCAN, from cells of slightly less and more volume with the shape and atoms relaxed, at 0 K", "program": "dft", "known_error": "In our tests of r²SCAN on three strongly magnetic metals, the net moment's fall with pressure was within 12% of the measured one in two of them, but three times too small in YFe₂, and in 29 crystals whose d ln m/d ln V was 1 or more, another meta-GGA found no magnetic order in half, and typically differed by a factor of two in the rest."}, "notes": ["The remaining notes are on the crystal's structure and ground state.", "Without a U, r²SCAN can turn an insulating oxide or halide with moments into a metal.", "r²SCAN can give a metal moments that are too large, or that the real one lacks, and can choose the wrong order."], "caution": "Some of these results are doubtful; see the notes after them.", "structure": {"origin_choice": 2, "cell": {"a": 5.935, "c": 10.306}, "sites": [["La", "4a", 0, 0.25, 0.125], ["Pd", "8d", 0, 0, 0.5], ["O", "16f", 0.1495, 0.0434, 0.3265]], "relaxed_in": "r²SCAN", "starting_structure": "a calculated one from the Materials Project"}, "values": {"log_moment_slope_with_log_volume": null, "hydrostatic_bulk_modulus_GPa": 143}, "ground_state": {"method": "r²SCAN", "program": "dft", "energy_above_hull_meV_per_atom": 0, "magnetic_order": "ferromagnetic", "kind_of_order_is_decided_in_this_method": false}, "notes_on_the_results": {"notes": ["With 2% less and more volume (steps of 0.02 in ln V), and the shape and atoms relaxed, in the same magnetic order, the pressure changes by +3.10 and −2.62 GPa, which is a bulk modulus of 143 GPa. Each 1% of volume changes a by 0.45% and c by 0.10%.", "The integral of the spin density's size, which is 0.07 μB per atom, changes by −13.17% when squeezed and by +79.13% when stretched. Those make no single slope, as where the spin state changes. The squeezed side alone gives a d ln m/d ln V of 6.59 and the stretched side 39.57, and neither counts as a result.", "Its elastic constants didn't settle whether the structure is mechanically stable, and these results are for it with its symmetry kept.", "The remaining notes are on the crystal's structure and ground state.", "The magnetic order is undecided, since the lowest states are too close to rank with confidence."]}, "run_times": {"this_property": ["r²SCAN relaxation in a fixed cell, 7 runs (14 atoms, 576 k-points, spin-polarised): from 23 s (1 step) to 43 s (4 steps) on 16 vCPUs (AMD EPYC), summing to 3.8 min."]}}